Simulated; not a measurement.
{"formula": "Sr2CoO3Cl", "space_group": "P2_1/m", "property": "electronic permittivity and Born charges", "method": {"name": "HSE06 perturbation theory, with the ions held, on the structure from r²SCAN+U (U = 2.3 eV on Co), in its magnetic order and averaged over that order's domains", "program": "dft", "known_error": "In our tests of HSE06 on 15 magnetic insulators, beside four in which it gave no value or didn't finish, the electronic permittivity was typically 6% from the measured one, and no crystal's mean error was much over 10%, except in two compounds of Eu, whose values were 20 and 51% too high."}, "notes": ["The indices and the reflectance, at normal incidence, hold well below the gap and above the vibrations, and the polarisability is by Clausius and Mossotti's relation. A single permittivity is a mean over directions, and the single index and the reflectance follow from the mean electronic permittivity. The principal indices are listed lowest first, and the birefringence is their spread.", "Tensors have x along a and y in the plane of a and b, and a Born tensor is that of the atom at its site's listed position, with a row for each direction of the field. An element's sites are numbered in the structure's order.", "The structure's stability wasn't tested in HSE06.", "The remaining notes are on the crystal's structure and ground state.", "A real form can lie above another if it is made at high pressure or temperature. DFT can also misrank two forms, as r²SCAN puts rutile above anatase, and hcp Co above bcc.", "In our tests on oxides, the gap in r²SCAN with a U missed measured ones by 0.5 eV on average, and was about as often too wide as too narrow.", "r²SCAN+U can choose the wrong magnetic order, or give one to a crystal that really has none.", "With a U, an order of the d orbitals can distort a crystal far more than it really does."], "caution": "Some of these results are doubtful; see the notes after them.", "values": {"electronic_permittivity": 4.24, "refractive_index": 2.06, "principal_refractive_indices": [1.962, 2.079, 2.131], "birefringence": 0.168, "reflectance_below_the_gap": 0.12, "electronic_polarisability_Å3_per_formula_unit": 13.6, "electronic_permittivity_tensor": [[4.48, 0, -0.19], [0, 4.32, 0], [-0.19, 0, 3.91]], "born_charges_e": [{"site": "Sr1", "mean": 2.59, "tensor": [[2.41, 0, -0.15], [0, 2.46, 0], [-0.02, 0, 2.9]]}, {"site": "Sr2", "mean": 2.25, "tensor": [[2.33, 0, 0.22], [0, 2.3, 0], [0.11, 0, 2.13]]}, {"site": "Co", "mean": 3.67, "tensor": [[4.09, 0, -0.68], [0, 3.82, 0], [-0.54, 0, 3.11]]}, {"site": "O1", "mean": -2.26, "tensor": [[-1.83, 0, 0.38], [0, -1.86, 0], [0.26, 0, -3.09]]}, {"site": "O2", "mean": -2.45, "tensor": [[-1.9, 0, 0.13], [0, -3.66, 0], [-0.07, 0, -1.77]]}, {"site": "O3", "mean": -2.45, "tensor": [[-3.87, 0, 0.03], [0, -1.79, 0], [0.27, 0, -1.7]]}, {"site": "Cl", "mean": -1.36, "tensor": [[-1.22, 0, 0.07], [0, -1.27, 0], [0, 0, -1.58]]}]}, "structure": {"cell": {"a": 3.866, "b": 3.973, "c": 14.305, "beta": 90.62}, "sites": [["Sr", "2e", 0.2423, 0.25, 0.342], ["Sr", "2e", 0.2432, 0.25, 0.0987], ["Co", "2e", 0.2637, 0.25, 0.797], ["O", "2e", 0.2387, 0.25, 0.9258], ["O", "2e", 0.7365, 0.25, 0.2252], ["O", "2e", 0.7548, 0.25, 0.7702], ["Cl", "2e", 0.2532, 0.25, 0.5771]], "relaxed_in": "r²SCAN+U (U = 2.3 eV on Co)", "starting_structure": "a measured one from the Crystallography Open Database"}, "ground_state": {"method": "r²SCAN+U", "program": "dft", "energy_above_hull_meV_per_atom": 7, "magnetic_order": "antiferromagnetic"}, "notes_on_the_results": {"notes": ["Where the gap without exact exchange is narrow or closed, as it is here, HSE06's electronic permittivity can be far off.", "The remaining notes are on the crystal's structure and ground state.", "The crystal's relaxation began in space group P4/nmm with 14 atoms in the primitive cell, and didn't keep that symmetry.", "The crystal lies 7 meV per atom above another structure of this formula, one from our own calculations in space group Ibca."]}, "run_times": {"this_property": ["HSE06 single point (28 atoms, 12 k-points, spin-polarised): 16 min on 16 vCPUs (AMD EPYC).", "HSE06 DFPT permittivity and Born charges with their ground state (28 atoms, 12 k-points, further k-points of its own for the field's response, spin-polarised): 19 min on 32 vCPUs (Intel Xeon).", "Together these used 14 vCPU-hours."]}}